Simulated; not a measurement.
{"property": "core-level binding energies and their shifts (XPS)", "surface": "bare monoclinic HfO₂(-111)", "species": "SiHMe3 (trimethylsilane), adsorbed whole. 1 of its H is bonded to 1 Hf of the surface.", "structure_from": "r²SCAN+rVV10 in our DFT code relaxed it, after a search with a learned potential. It's the lowest structure found in which the adsorbate stays whole, and its reactions, which may lead lower, weren't searched for. In that functional it lies at -0.92 eV from the clean slab and the free adsorbate.", "series": ["Core levels after adsorption of trimethylsilyl compounds, Me3SiX, on bare monoclinic HfO₂(-111), changing the group X", "Core levels after adsorption of the methylsilanes on bare monoclinic HfO₂(-111), changing the number of methyl groups", "Core levels after adsorption of SiHMe3 on bare oxides, changing the oxide", "Core levels after adsorption of SiHMe3 on monoclinic HfO₂(-111), changing how the surface is ended"], "slab": "The slab was cut from the bulk crystal, with 3 trilayers, of which the lowest is held. Its back is bare and relaxed. Here its cell has 72 O, 36 Hf, Si, 10 H and 3 C in all, on 1.31 nm², which makes 0.76 of the added species per nm².", "definition": "A binding energy is the energy that takes one electron out of that atom's core shell, with the other electrons relaxed and the nuclei held, as in the main line of an X-ray photoelectron spectrum (XPS). It counts from the clean face's vacuum level, with the substrate's own lines held where they are on the clean face, as spectra are aligned in practice. A measured spectrum counts from the sample's Fermi level, and so lies several eV lower, so it's the distances between the lines here, the substrate's included, that compare with one. A shift is this line less the other, so that a positive one is a higher binding energy. Its initial-state part is the change in the depth of the shell's Kohn–Sham level without a hole, and its final-state part is the rest, which is negative where the hole is better screened. Satellites, multiplets and vibrations are left out.", "method": "Plane-wave PAW DFT in VASP 6.6.1, in r²SCAN, HSE06 and PBEsol, all on that one structure, with a cutoff of 450 eV, real-space projectors, Gaussian smearing of 0.05 eV, the Γ point, and the Coulomb kernel cut off across the vacuum. The PAW files are O, Hf_sv_GW, Si_GW, H and C. Each energy is the difference of two self-consistent total energies, with and without the hole (ΔSCF). The hole is spherical and has no spin, and the rest of the core is frozen. The runs have no spin. The electron leaves the slab. Our own classical correction turns the thin slab, with a hole in every cell, into a thick solid with one hole. It treats the hole as a charge in a layered dielectric (after Komsa and Pasquarello, Phys. Rev. Lett. 110, 095505, 2013), whose permittivity is the slab's own answer to a field in r²SCAN. With a hole the bands' fillings are held, with few or no empty bands, so VASP's warnings of too few bands and of their order are expected. The energy is minimised until a step gains under 3 meV, or for at most 16 steps (twice, if those still gain over 30), in PBEsol from the ground state's orbitals, and then in each other functional from the last one's. That aims at the state which grows out of the ground state, though where the hole pulls an empty level down, electrons can drift into it. Charges are Bader's, from critic2, and count the hole's own. They're only a rough guide to a shift, since a hole makes its atom's basin swell, and the border between two atoms of one element moves easily. So a species' gain of Bader electrons overstates what the hole draws from the slab, most of all where its atom is bonded to the surface. A bond here is a distance within about 0.4 Å of the sum of two covalent radii.", "scale": "The calculation gives only differences, so each functional is made to match one measured line of each element, which no shift depends on: Si 2p3/2 at 107.1 eV in SiH4 gas (our estimate from the 107.3 eV that Ozaki et al., 2016 give for Si 2p, which we take for the doublet's centre); C 1s at 290.84 eV in CH4 gas (as given by Wang and Chong, 2025); Hf 4f7/2 at 14.2 eV from the Fermi level in hafnium (as given by the X-Ray Data Booklet), with HSE06 made to match r²SCAN on HfCl4 gas instead; O 1s at 539.9 eV in H2O gas (as given by Ozaki et al., 2016). ", "known_errors": "Our lab check was on OH, water and small molecules on oxides, half of them on TiO₂. r²SCAN missed 14 measured shifts between two lines of one element in one sample by 0.30 eV on average, or 11% of their mean size (HSE06 by 0.31 eV and PBEsol by 0.29 eV), and by 1.1 at most, and had the right sign in 14 of the 14 of 0.2 eV or more. It missed 4 distances between lines of unlike elements by 0.34 eV on average, or 0.16% (HSE06 by 0.26 eV and PBEsol by 0.53 eV), and by 0.5 at most. That met our own marks. It had no case like this one, with such a species on this sort of substrate, so these values' errors may be larger. A transition metal's own line in a compound is less sure: r²SCAN missed 6 measured shifts of Ti, Cr, Fe and Co between gases by 0.45 eV on average, or 18% (HSE06 by 0.30 eV). The scale of Hf is set in a metallic crystal, and carries over to other materials less well. On such scales r²SCAN's binding energies of gases were off from measurements by -0.1 to +0.1 eV for Sn, -1.2 to -0.3 eV for Ti, -1.1 to -0.3 eV for Cr, +0.3 to +0.4 eV for Fe and +0.2 to +0.9 eV for Co (at most 0.3%), and no other element was tested. A distance between such a line and another element's has that error too, and shifts between like compounds should be surer. On the molecules by which we chose the PAW files, r²SCAN's shifts differed on average from those of all-electron PySCF, whose whole core relaxes, by 0.18 eV for Si (7%; 6 molecules; 0.11 eV in the final-state part alone), 0.05 eV for C (1%; 10 molecules; 0.03 eV in the final-state part alone), 0.04 eV for Hf (2%; 3 molecules; 0.25 eV in the final-state part alone) and 0.03 eV for O (2%; 8 molecules; 0.05 eV in the final-state part alone). In tests on a few insulators and semiconductors, a line moved by 0.03 eV on average and 0.16 at most with the holes twice as far apart, at the same coverage (21 holes, in PBEsol); by 0.03 eV on average and 0.10 at most with a thicker slab (9 holes, in PBEsol); by 0.01 eV on average and 0.08 at most with a finer k-mesh (15 holes, in PBEsol); by 0.03 eV on average and 0.13 at most with a cutoff of 600 eV and exact projectors (9 holes, in r²SCAN). Between our thin slabs of one compound, the distance of the substrate's own lines from each other varies by up to about 0.4 eV (0.7 in SrTiO₃). No shift of a surface species from a free molecule was checked against measurements, and such a one also has the error of the face's vacuum level. The lines are for this coverage, and include the field of the species in the other cells. In three PBEsol tests outside metals, a quarter of the coverage moved a line by 0.14 to 0.37 eV, or 14 to 27% of the species' change to the vacuum level. A line also depends on its structure: bonds 0.02 Å shorter moved one molecule's Hf 4f by 0.22 eV.", "substrate": {"about": "Its own lines are of a hole on one atom near the clean slab's middle, which is only 4 Å under its outermost atoms, moved by their initial-state shifts to the mean of that element's atoms there.", "binding_energy_eV": {"Hf 4f7/2": {"r²SCAN": 21.57, "HSE06": 21.54, "PBEsol": 21.24}, "O 1s": {"r²SCAN": 535.48, "HSE06": 535.48, "PBEsol": 535.65}}, "standard_deviation_of_those_atoms'_levels_in_r²SCAN_eV": {"Hf": 0.1, "O": 0.33}, "electronic_permittivity_in_the_slab's_middle_in_r²SCAN": 4.5, "change_of_the_vacuum_level_from_the_clean_face's_in_r²SCAN_eV": -0.64}, "lines": [{"line": "Si 2p3/2", "atom": "Si1", "which_is": "Si in SiHMe3, bonded to H and 3 C", "atoms_like_it_with_itself": 1, "bond_lengths_ang": {"H": [1.51], "C": [1.86, 1.86, 1.86]}, "height_over_the_clean_face's_outermost_heavy_atom_ang": 1.9, "binding_energy_eV": {"r²SCAN": 106.03, "HSE06": 106.07, "PBEsol": 105.98}, "shifts": [{"from": "free SiHMe3's Si bonded to H and 3 C", "eV": {"r²SCAN": 0.06, "HSE06": 0.09, "PBEsol": -0.02}, "initial-state_part_in_r²SCAN_eV": 1.32, "final-state_part_in_r²SCAN_eV": -1.26}], "in_r²SCAN": {"bader_charge_without_and_with_the_hole_e": [2.75, 1.77], "species'_gain_of_bader_electrons_with_the_hole": 0.14, "correction_for_the_hole's_images_already_included_eV": 2.7}}, {"line": "C 1s", "atom": "C2", "which_is": "C in SiHMe3, bonded to 3 H and Si", "atoms_like_it_with_itself": 3, "bond_lengths_ang": {"H": [1.09, 1.09, 1.09], "Si": [1.86]}, "height_over_the_clean_face's_outermost_heavy_atom_ang": 2.9, "binding_energy_eV": {"r²SCAN": 289.75, "HSE06": 289.78, "PBEsol": 289.76}, "shifts": [{"from": "free SiHMe3's C bonded to 3 H and Si", "eV": {"r²SCAN": -0.17, "HSE06": -0.15, "PBEsol": -0.22}, "initial-state_part_in_r²SCAN_eV": 0.85, "final-state_part_in_r²SCAN_eV": -1.02}], "in_r²SCAN": {"bader_charge_without_and_with_the_hole_e": [-0.76, -1.42], "species'_gain_of_bader_electrons_with_the_hole": 0.09, "range_of_the_like_atoms'_initial-state_shifts_from_this_one_eV": [-0.11, 0.2], "correction_for_the_hole's_images_already_included_eV": 2.85}}, {"line": "Hf 4f7/2", "atom": "Hf3", "which_is": "surface Hf bonded to 6 O and H", "atoms_like_it_with_itself": 1, "bond_lengths_ang": {"O": [2.05, 2.1, 2.11, 2.12, 2.15, 2.17], "H": [2.16]}, "height_over_the_clean_face's_outermost_heavy_atom_ang": -1.4, "binding_energy_eV": {"r²SCAN": 21.62, "HSE06": 21.61, "PBEsol": 21.27}, "shifts": [{"from": "the substrate's own line", "eV": {"r²SCAN": 0.05, "HSE06": 0.07, "PBEsol": 0.03}, "initial-state_part_in_r²SCAN_eV": 0.02, "final-state_part_in_r²SCAN_eV": 0.03}], "in_r²SCAN": {"bader_charge_without_and_with_the_hole_e": [2.6, 2.73], "correction_for_the_hole's_images_already_included_eV": 2.26}}], "agreement_of_the_functionals": {"shifts_whose_sign_they_agree_on": 1, "shifts_whose_sign_they_disagree_on": 0, "other_shifts_within_0.1_eV_of_zero_in_one_or_more": 2, "their_mean_span": "0.07 eV, where the shifts are nearly zero"}, "clean_face's_top_atoms'_binding_energies_in_r²SCAN_eV": ["Hf bonded to 6 O, 1.4 Å deep: 21.67", "Hf bonded to 7 O, 1.4 Å deep: 21.33"], "structure": {"about": "In Å, with z along the outward normal. The atoms with lines are numbered, and the rest of the species and the slab's nearest atoms follow.", "cell_ang": [[11.87, 0.0, 0.0], [-4.945, 11.033, 0.0], [0.0, 0.0, 23.0]], "atoms": ["Si1 0.00 0.00 0.00", "C2 1.04 1.22 0.94", "Hf3 0.45 -0.80 -3.36", "H 0.59 0.07 -1.39", "C 0.17 -1.77 0.54", "H -0.32 -2.45 -0.16", "H -0.27 -1.92 1.53", "H 1.23 -2.05 0.60", "C -1.76 0.59 -0.15", "H -2.42 -0.19 -0.56", "H -1.79 1.51 -0.74", "H -2.18 0.84 0.83", "H 0.96 2.20 0.48", "H 0.71 1.29 1.98", "H 2.09 0.92 0.95", "O -1.46 -1.32 -2.85", "O 1.67 0.75 -4.08", "O 0.86 -2.80 -3.88", "O 0.05 -0.90 -5.44", "O 2.39 -1.26 -2.55", "O -0.74 1.01 -3.33", "O -1.23 -3.88 -1.94", "O -3.30 2.48 -2.51", "O -3.90 -1.15 -2.40", "O -0.60 3.40 -1.95", "Hf -2.71 0.42 -3.12", "O 2.37 2.55 -2.39", "Hf 0.51 2.64 -3.41", "Hf 3.53 0.66 -2.86", "Hf 1.20 -2.74 -5.97", "Hf 1.36 0.71 -6.22", "O 2.48 -1.15 -6.13", "Hf 2.91 -3.27 -3.11", "Hf -2.08 4.35 -2.86"]}, "run_times": ["the ground state of a slab in VASP, in PBEsol and then r²SCAN and then HSE06, with its answer to a field (122 atoms): 2,321 s on 16 vCPUs (AMD EPYC).", "a core hole of a slab in VASP, in PBEsol and then r²SCAN and then HSE06, 3 runs (122 atoms): 1,468 to 2,436 s each on 16 vCPUs (AMD EPYC)."]}